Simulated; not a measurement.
{"film": "Mo5Si3", "face": "Mo₅Si₃(110)", "precursor": "MoCl5", "co_reactants": ["SiHCl3", "H2"], "about": "A calculated cycle of thermal atomic layer deposition (ALD), in growth on one face of the film itself, so it says nothing of nucleation on another material. Its values are calculated, and use a measurement only where they say so. The precursor and the process may never have been tried, and volatility wasn't calculated. * marks an adsorbed species, (g) a gas and (s) a solid. Formulas show which atoms are joined, and no multiple bonds.", "caveat": "In rev-vdW-DF2's tests of this slab with Cl, CO and an adatom, a finer k-mesh than the energies' moved an energy of adsorption by up to 0.01 eV (0.7%), a wider cell (where the site was the same) by 0.010 eV (0.5%), and more held layers by 0.11 eV (5.8%), where the percentages are of those energies' mean size.", "series": ["Thermal ALD on Mo₅Si₃(110) with SiHCl3 and then H2, in which the metal's precursor changes", "Thermal ALD on Mo₅Si₃(110) from MoCl5, in which the co-reactant changes", "Thermal ALD from MoCl5 and SiHCl3 and then H2, in which the film or its face changes"], "conditions": "MoCl5 at 10 Pa for 2 s, then SiHCl3 at 100 Pa for 10 s, then H2 at 100 Pa for 10 s, each followed by 5 s in vacuum.", "method": {"slab": "The slab was cut from the crystal at rev-vdW-DF2's lattice (a = 9.661, c = 4.905 Å), and is 6.8 Å thick, with its lowest 39% of atoms held and Si outermost. In rev-vdW-DF2 it had the lowest surface energy of 18 endings of 3 low-index faces that aren't polar, each in its smallest cell, at chemical potentials midway between those of the film's equilibria with its two neighbouring solids.", "dft": "Plane-wave PAW DFT in our DFT code. Each adsorbed fragment and each step was calculated alone on a slab about 11 to 14 Å wide. Learned potentials proposed poses and paths, and rev-vdW-DF2 gave the structures and the adsorbates' harmonic vibrations. r²SCAN+rVV10, optB88-vdW and RPBE are single points on those. optB88-vdW is close kin to rev-vdW-DF2, so their agreement shows little. RPBE has no dispersion, and can leave a molecule unbound on those structures, which acts as a false barrier to its landing, so its kinetics means little for bulky precursors.", "network": "The steps were listed by rule: the loss of each ligand, the scissions of small fragments, chosen transfers of H and of ligands, and the ways to volatile products. A step outside that list may be faster. A metal complex or silane that any of our cycles doses is taken only in the pose in which it lands, even where a step makes it on the face. Some have a form that is lower by 0.2 to about 2 eV, so such a step can be far too slow.", "rates": "Harmonic transition-state theory, on the adsorbates' own modes less a saddle's lowest, with those under 50 cm⁻¹ raised to that, and ideal gases with their full entropy. There's no tunnelling, and equivalent paths count once. Diffusion and a molecule's landing in its adsorbed state are assumed to have no barrier. An atom joins or leaves a solid, with no barrier, as a bare adatom. On a flat face a lone one usually lies well above the solid, so the last ligand may leave more easily at a real step or island. A metal atom can also do so with one of the face's O, as at a kink, and in a further run with one halogen. Either can give etching, which may or may not be real. Where DFT's layers of a compound film's own elements, or of Al or Zn, gather into islands, atoms also pass straight between those and the solids, which can speed etching as well as growth, though a step's values are a lone adatom's. Other atoms first have to leave theirs.", "simulation": "Our own mean-field rate equations, with 15 sites a nm² and nothing fitted to measurements, ran from the clean face for up to 100 cycles. Residues can go on building up for thousands, so even a growth that isn't marked as still changing may later fall, or stop. By-products never return, one with a metal, Si or B but no C or H leaves no faster than its vapour pressure in that functional allows (where it isn't also a reactant, and the calculated solids and 100 Pa of O2 can make it up; RPBE's is often many powers of ten above the others', and can give false etching), and the face keeps its structure. In a cycle, residues stay on top and block the face, and a solid that their chemical potentials favour is only noted. The precursor was also run by itself, on the steps that all its cycles on this face share, and once more with its metal's carbides, nitrides, oxides and phosphides free to grow and one atomic layer of the film within reach. Any carbon of its own can also become graphite, with no barrier, in a third such run, and in no other. In those three its own O, and its N except on a nitride, are crowded as its other fragments are. No other solid has a surface of its own, so the model can miss the growth of an oxide that ends a real window. The cycles ended sooner only where they repeated exactly, or were very slow to integrate. Any others are marked as still changing if their deposit varied by over 5% plus 0.005 atoms a nm² in the last 30, unless they swing. A swing's mean can depend on the time steps. The metal and each calculated compound of the film's two elements can grow, with no barrier to nucleation or to mixing, though a bare metal atom reaches a compound only through its pure solid, and one atomic layer of the earlier film can react in each cycle, or in the whole of a reactant's run by itself. Many windows rest on that depth. Si or B that nothing takes up stays adsorbed, so its dose limits itself by assumption. Bare foreign adatoms that are under 1e-20 a site name no solid, unless the face also holds islands of them, or bare carbon chains.", "crowding": "A fragment's binding weakens as in DFT's layers of it, or of one with the same two or more atoms other than H, and steeply beyond the densest, which a small cell can make too sharp for a large ligand. Any other, and NH3, is raised by the layer's spreading pressure times its van der Waals footprint, and if it's volatile by at most its binding. Any attraction in DFT's layers is left out, unless single atoms gather into islands. A gas with a calculated vapour pressure counts as volatile above 1e-4 Pa, a sharp switch that can itself start or stop the growth. Only this cycle's own layers lend their curves, so another cycle on this face may crowd the same fragment differently. A molecule that may lie on top of the layer takes almost no room, so one that evaporates slowly can pile up past a layer. A metal complex's saddle is raised as its reactants are, and any other by the mean of its two sides. There are no hydrogen bonds between unlike species, so NH3 and H2O are hindered too much. In 5678 of our rev-vdW-DF2 calculations of a fragment or a saddle in a layer of another, made after this rule was chosen, the mean rise was 0.52 eV, and 0.80 eV by this rule, whose mean error was 0.50 eV (77% of the rises' mean size). 40% of those layers were of O, CO, Cl or F, and 75% on pure metals. A full layer can jam, since a step's products need their whole size in it, which can give a false lack of growth. Growth can be very sensitive to those sizes: making one residue 7% smaller cut one cycle's a hundredfold, and giving fragments that differ only in H their own sizes, in place of one, moved some onsets by over 200 K, in several functionals alike. The model also assumes that H crowds only H, that bare metal atoms crowd only each other, that a co-reactant's own O, N, halogen, Si, B, Al or Zn species crowd only each other (but for O beside a halide or oxide precursor), and that all the rest crowd each other. In DFT's layers those groups do crowd each other. The assumption stands in for a real layer's defects and for reactions on top of it, so the groups' amounts can add up to more than a real face holds. One further run has a single group."}, "checks_against_measurements": ["This model missed our pass mark against published processes (70% of each outcome right, and temperatures within 50 K, better than guessing their median and 75% in order). So did an earlier version, whose cases guided its changes. It ran at its own doses, on flat faces, and is fitted to no case, but wasn't built blind to any. Growth counted, self-limited or not, at any temperature that the paper tried, unless one foreign solid stayed favoured. The figures are rev-vdW-DF2's. Its new cases are too few for a pass. Of 6 processes that grew the metal, it grew it in 3, but all of those are just old cases with one more dose. In 6 that grew an oxide or a nitride, it grew no metal, but nothing else either. For 7 precursors, its temperatures of decomposition were a mean 219 K from the published ones (42% of the absolute temperature; +162 K with its sign), or 120 K (23%; +40 K) if their carbon can become graphite, against 85 K for guessing their median. Many of the published ones are only upper bounds, and one is disputed. On the old cases, which are no test of the changes, it grew the metal in 19 of the 24 that did (RPBE in 4, and rev-vdW-DF2 in 2 if every adsorbate crowds every other), and wrongly in 3 of the 11 that didn't. It was off by 78 K (16%; +58 K) in 18 lowest reported temperatures of growth, against 47 K for guessing, and by 267 K (50%; +255 K) in 8 of decomposition, or 126 K (24%; +37 K) with graphite, against 86 K. Temperatures outside 50 to 650 °C count as those ends, and without graphite 9 of the 15 precursors didn't decompose below 650 °C. Most of the processes that grew the metal burn the ligands of Ru, Rh or Ir, and none confirms the model's growth from a chloride, or of a silicide or an aluminide.", "The model also missed our pass mark on published processes for Co, Cu, Ni, Pt, W and four nitrides, with no silicide or aluminide among them. They were listed beforehand, but the model was then changed after runs on closely related cycles, and a few weren't calculated. In rev-vdW-DF2 it grew the metal in 13 of 15 that did (7 if every adsorbate crowds every other, and 4 in RPBE), though two of those were only a Cu precursor's own decomposition. The count stayed at 13 until more of nitrogen's steps were added, which made it 14, but that came after these results had been seen, so the gain is no test. It grew the metal in just 2 of 12 more that had been set aside as poorer tests. It grew a conducting nitride in 2 of 10 that did, and only from 450 °C. Of 28 that gave an oxide, another nitride or nothing, it wrongly grew the conductor in 11 (4 with that crowding), and nothing in 14. With O₂ or O₃ as the only co-reactant, all 12 processes of Co, Cu, Ni and W really gave oxides, but it gave the metal in 7. It was off by a mean 122 K (23% of the absolute temperature; +89 K with its sign) in 11 lowest reported temperatures of growth, most of all on the nitrides, against 79 K for guessing their median. In 11 temperatures of decomposition, many only bounds and none on Cu or Ni, it was off by 264 K (51%; +264 K), or 135 K (26%; +84 K) with graphite, against 66 K. Those figures count as 650 °C the 2 that didn't grow below that, and the 7 that didn't decompose (1 with graphite).", "Against the tabulated enthalpies of 26 whole reactions of 12 precursors (halides, carbonyls and RuO₄), for each molecule of precursor, the mean absolute error was 1.57 eV (47% of the mean size) in rev-vdW-DF2, 1.59 (47%) in r²SCAN+rVV10, 1.94 (57%) in optB88-vdW and 1.76 (52%) in RPBE. Every one was too far uphill in every method, so the methods' spread doesn't show this error. VASP repeated three of them in all but RPBE, and was a further 0.05 to 0.36 eV uphill (2% to 13% of the error). In rev-vdW-DF2, 93 differences between them of over 0.3 eV (5.1 on average) were 15% off, and 95% had the right sign. So rev-vdW-DF2 missed our pass mark (0.5 eV and 15%). For 3 that burn two precursors' ligands, the mean absolute error was 5.53 eV (8.9% of the mean size) in rev-vdW-DF2, 4.46 (7.1%) in r²SCAN+rVV10, 5.67 (9.1%) in optB88-vdW and 4.88 (7.8%) in RPBE. So rev-vdW-DF2 missed our pass mark (the same).", "Against 15 barriers of small molecules on Ru, Rh, Ir and NiAl, derived from measurements (three are those of functionals that match molecular beams, one of them RPBE), the mean absolute error was 0.41 eV (46% of the mean size) in rev-vdW-DF2, 0.50 (55%) in r²SCAN+rVV10, 0.35 (39%) in optB88-vdW and 0.16 (18%) in RPBE. On average rev-vdW-DF2 put the 7 from the gas 0.56 eV (77%) too low, the 5 splittings on the surface 0.29 eV (31%) too low and the 3 recombinations 0.28 eV (22%) too high. In rev-vdW-DF2, 29 differences between them of over 0.2 eV (0.87 on average) were 58% off, and 86% had the right sign. So rev-vdW-DF2 missed our pass mark (0.2 eV and 25%, with differences under 50% off and 85% right in sign). RPBE met it. Trends between faces are barely tested. No measured case had a halogen, a precursor or a large ligand, or was on Mo or a silicide.", "Against 9 binding energies of H, O and small molecules on Ru, Rh and Ir, derived from measurements, the mean absolute error was 0.33 eV (29% of the mean size) in rev-vdW-DF2, 0.49 (43%) in r²SCAN+rVV10, 0.33 (29%) in optB88-vdW and 0.29 (25%) in RPBE. In rev-vdW-DF2, all of them were too strong. RPBE's error is mostly that of NH₃ and two alkanes, which it binds too weakly or not at all. In rev-vdW-DF2, 7 differences between them of over 0.2 eV (0.61 on average) were 25% off, and 100% had the right sign. So rev-vdW-DF2 missed our pass mark (0.2 eV and 25%, with differences under 50% off and 85% right in sign). Trends between faces are barely tested. No measured case had a halogen, a precursor or a large ligand, or was on Mo or a compound."], "this_network": {"fragments": 26, "steps": {"with a saddle": 30, "with an estimated top": 3, "dropped, since a fragment of theirs falls apart by itself": 2}, "layers": 7}, "how_steps_are_given": "Each functional's list is the reaction energy and the barrier (electronic, in eV), and log10 of the rate constant per second at 200, 300 and 400 °C. All are for the bare face, and count from reactants that lie apart, so crowding changes them. A rate is the constant times each reactant's coverage, and a landing's is for one site at its dose's pressure. The bonds and the prefactor are rev-vdW-DF2's, and the prefactor goes with the electronic barrier at 300 °C. The lists of fastest steps rank only scissions, chosen transfers and desorption, and not additions or most other reverse steps, which may be faster.", "cycle": {"simulation": "rev-vdW-DF2's at 400 °C", "outcome": "no growth of Mo5Si3", "route": "A closed route for one unit of film, which doesn't run at any useful rate. It's pieced together from the commonest steps in any of that simulation's cycles, with a preference for taking up a co-reactant and for ordinary by-products. On balance this route takes up no H2.", "net": {"reaction": "5 MoCl5(g) + 37/2 SiHCl3(g) → Mo5Si3(s) + 31/2 SiCl4(g) + 37/2 HCl(g)", "electronic energy, and free energy at 200, 300 and 400 °C with each gas at 1 bar, in eV": {"rev-vdW-DF2": [-4.48, -9.52, -10.51, -11.48], "r²SCAN+rVV10": [-4.55, -9.6, -10.58, -11.55], "optB88-vdW": [-2.19, -7.23, -8.22, -9.19], "RPBE": [-3.66, -8.71, -9.69, -10.66]}, "agreement": "The functionals agree on the sign at 300 °C, where they differ by up to 2.36 eV, or 24% of its mean size.", "by_other_methods": {"about": "Enthalpy at 298 K, partly from measurement. The gases and the solid's free atoms are in each method, in Gaussians, with rev-vdW-DF2's vibrations. The atoms condense by their elements' measured enthalpies of sublimation (CRC Handbook, 2000), and a compound forms from its elements in rev-vdW-DF2. It has no spin–orbit coupling, whose lowering of a heavy atom would put deposition further downhill. No rate or simulation uses it. Against the tabulated enthalpies of 12 reductions of gaseous halides and oxides by H₂, the mean absolute error was 0.46 eV (20% of the mean size) in ωB97M-V, 0.55 (23%) in ωB97M(2) and 0.35 (15%) in CCSD(T). So ωB97M-V missed our pass mark (0.5 eV and 15%). On the 26 reactions by which the slabs' methods were checked, the mean absolute error was 0.72 eV (21% of the mean size) in ωB97M-V, 0.85 (25%) in ωB97M(2) and 0.32 (9.4%) in CCSD(T). On the 3 that burn ligands, the mean absolute error was 1.68 eV (2.7% of the mean size) in ωB97M-V, 1.68 (2.7%) in ωB97M(2) and 0.32 (2.1%) in CCSD(T) (on the 1 that gave a value). No scored case had Rh or Ir.", "enthalpy_at_25_°C_eV": {"CCSD(T)": -13.32, "ωB97M-V": -13.68, "ωB97M(2)": -11.35}}}, "doses": [{"dose": "MoCl5", "sum": "5 MoCl5(g) → 5 Mo(s) + 25 Cl*", "steps": [{"step": "MoCl5(g) → MoCl5*", "times": "5", "rev-vdW-DF2": [-3.91, 0.0, 3.7, 3.6, 3.6], "r²SCAN+rVV10": [-4.12, 0.0, 3.7, 3.6, 3.6], "optB88-vdW": [-3.77, 0.0, 3.7, 3.6, 3.6], "RPBE": [-1.95, 0.0, 3.7, 3.6, 3.6]}, {"step": "MoCl5* → MoCl4* + Cl*, with no saddle by assumption", "times": "5", "note": "Many starts of MoCl5* fell apart as they relaxed on the learned potential PET-MAD, so the simulation lets it split and rejoin with no saddle, beside any path that has one. DFT didn't test that.", "reaction_energy_eV": {"rev-vdW-DF2": -1.13, "r²SCAN+rVV10": -1.15, "optB88-vdW": -1.16, "RPBE": -1.17}}, {"step": "MoCl4* → MoCl3* + Cl*, with no saddle by assumption", "times": "5", "note": "Many starts of MoCl4* fell apart as they relaxed on the learned potential PET-MAD, so the simulation lets it split and rejoin with no saddle, beside any path that has one. DFT didn't test that.", "reaction_energy_eV": {"rev-vdW-DF2": -1.36, "r²SCAN+rVV10": -1.41, "optB88-vdW": -1.38, "RPBE": -1.33}}, {"step": "MoCl3* → MoCl2* + Cl*", "times": "5", "rev-vdW-DF2": [-0.23, 0.62, 5.7, 6.8, 7.6], "r²SCAN+rVV10": [-0.28, 0.63, 5.5, 6.7, 7.5], "optB88-vdW": [-0.21, 0.65, 5.3, 6.5, 7.4], "RPBE": [-0.06, 0.66, 5.2, 6.4, 7.3], "bonds_at_the_saddle": "Mo–Cl 3.94 Å", "log10_prefactor": 12.3}, {"step": "MoCl2* → MoCl* + Cl*", "times": "5", "rev-vdW-DF2": [0.26, 1.24, 0.5, 2.8, 4.4], "r²SCAN+rVV10": [0.31, 1.38, -1.1, 1.5, 3.3], "optB88-vdW": [0.2, 1.19, 1.0, 3.2, 4.7], "RPBE": [-0.13, 0.89, 4.2, 5.9, 7.0], "bonds_at_the_saddle": "Mo–Cl 3.25 Å", "log10_prefactor": 13.7}, {"step": "MoCl* → Mo* + Cl*", "times": "5", "rev-vdW-DF2": [0.59, 1.43, -3.2, -0.5, 1.4], "r²SCAN+rVV10": [0.63, 1.49, -3.7, -1.0, 1.0], "optB88-vdW": [0.61, 1.47, -3.5, -0.8, 1.1], "RPBE": [0.8, 1.59, -4.8, -1.8, 0.2], "bonds_at_the_saddle": "Mo–Cl 3.58 Å", "log10_prefactor": 12.1}, {"step": "Mo* → Mo(s)", "times": "5", "reaction_energy_eV": {"rev-vdW-DF2": -1.62, "r²SCAN+rVV10": -1.6, "optB88-vdW": -1.6, "RPBE": -1.41}}]}, {"dose": "SiHCl3", "sum": "5 Mo(s) + 37/2 SiHCl3(g) + 25 Cl* → Mo5Si3(s) + 31/2 SiCl4(g) + 37/2 HCl(g)", "steps": [{"step": "SiHCl3(g) → SiHCl3*", "times": "37/2", "rev-vdW-DF2": [-0.38, 0.0, 4.8, 4.8, 4.8], "r²SCAN+rVV10": [-0.41, 0.0, 4.8, 4.8, 4.8], "optB88-vdW": [-0.47, 0.0, 4.8, 4.8, 4.8], "RPBE": [0.36, 0.36, -2.3, -1.4, -0.7]}, {"step": "SiHCl3* → SiCl3* + H*", "times": "37/2", "rev-vdW-DF2": [-1.29, 0.08, 11.5, 11.7, 11.7], "r²SCAN+rVV10": [-1.29, 0.06, 11.7, 11.8, 11.8], "optB88-vdW": [-1.19, 0.11, 11.2, 11.4, 11.5], "RPBE": [-0.89, 0.22, 10.0, 10.4, 10.6], "bonds_at_the_saddle": "Si–H 1.55 Å", "log10_prefactor": 12.3}, {"step": "SiCl3* → SiCl2* + Cl*", "times": "3", "rev-vdW-DF2": [-0.82, 0.31, 9.6, 10.2, 10.6], "r²SCAN+rVV10": [-0.86, 0.33, 9.4, 10.0, 10.5], "optB88-vdW": [-0.83, 0.32, 9.5, 10.1, 10.5], "RPBE": [-0.8, 0.19, 10.9, 11.2, 11.5], "bonds_at_the_saddle": "Si–Cl 2.43 Å", "log10_prefactor": 12.9}, {"step": "SiCl2* → SiCl* + Cl*", "times": "3", "rev-vdW-DF2": [-0.33, 0.77, 4.4, 5.8, 6.8], "r²SCAN+rVV10": [-0.36, 0.87, 3.3, 4.9, 6.1], "optB88-vdW": [-0.3, 0.8, 4.1, 5.6, 6.6], "RPBE": [-0.22, 0.88, 3.2, 4.8, 6.0], "bonds_at_the_saddle": "Si–Cl 3.04 Å", "log10_prefactor": 12.6}, {"step": "SiCl* → Cl* + Si*", "times": "3", "rev-vdW-DF2": [-0.14, 0.93, 2.8, 4.6, 5.8], "r²SCAN+rVV10": [-0.13, 1.09, 1.2, 3.2, 4.6], "optB88-vdW": [-0.09, 0.94, 2.7, 4.5, 5.7], "RPBE": [0.01, 0.93, 2.9, 4.6, 5.8], "bonds_at_the_saddle": "Si–Cl 2.17 Å", "log10_prefactor": 12.8}, {"step": "SiCl3* + Cl* → SiCl4*", "times": "31/2", "rev-vdW-DF2": [1.62, 2.14, -9.8, -5.8, -3.0], "r²SCAN+rVV10": [1.55, 2.21, -10.5, -6.4, -3.5], "optB88-vdW": [1.54, 2.12, -9.6, -5.6, -2.9], "RPBE": [0.87, 1.73, -5.4, -2.2, 0.1], "bonds_at_the_saddle": "Si–Cl 2.23 Å", "log10_prefactor": 13.0}, {"step": "SiCl4* → SiCl4(g)", "times": "31/2", "rev-vdW-DF2": [0.4, 0.4, 12.0, 12.6, 12.9], "r²SCAN+rVV10": [0.43, 0.43, 11.8, 12.3, 12.7], "optB88-vdW": [0.51, 0.51, 10.8, 11.6, 12.1], "RPBE": [-0.22, 0.0, 13.0, 13.1, 13.1], "log10_prefactor": 16.1}, {"step": "3 Mo(s) + Si* → Mo3Si(s)", "times": "5/3", "reaction_energy_eV": {"rev-vdW-DF2": -1.43, "r²SCAN+rVV10": -1.61, "optB88-vdW": -1.33, "RPBE": -1.43}}, {"step": "5/4 Mo3Si(s) + Si* → 3/4 Mo5Si3(s)", "times": "4/3", "reaction_energy_eV": {"rev-vdW-DF2": -0.93, "r²SCAN+rVV10": -1.01, "optB88-vdW": -0.9, "RPBE": -0.94}}, {"step": "Cl* + H* → HCl*", "times": "37/2", "rev-vdW-DF2": [1.91, 1.99, -6.9, -3.3, -0.7], "r²SCAN+rVV10": [2.05, 2.12, -8.4, -4.5, -1.8], "optB88-vdW": [1.91, 2.0, -7.1, -3.5, -0.9], "RPBE": [1.59, 1.82, -5.1, -1.8, 0.5], "bonds_at_the_saddle": "Cl–H 1.41 Å", "log10_prefactor": 14.2}, {"step": "HCl* → HCl(g)", "times": "37/2", "rev-vdW-DF2": [0.24, 0.24, 11.7, 12.0, 12.2], "r²SCAN+rVV10": [0.24, 0.24, 11.7, 12.0, 12.2], "optB88-vdW": [0.28, 0.28, 11.3, 11.7, 11.9], "RPBE": [-0.02, 0.0, 13.0, 13.1, 13.1], "log10_prefactor": 14.1}]}]}, "competing_reactions": {"fastest_steps_of_each_reactant_and_ligand": {"MoCl5*": [{"step": "MoCl5* → MoCl4* + Cl*, with no saddle by assumption", "values": "as above"}, {"step": "MoCl5* → MoCl4* + Cl*", "rev-vdW-DF2": [-1.13, 0.13, 11.6, 11.8, 12.0], "r²SCAN+rVV10": [-1.15, 0.13, 11.5, 11.8, 12.0], "optB88-vdW": [-1.16, 0.12, 11.7, 12.0, 12.1], "RPBE": [-1.17, 0.08, 12.1, 12.2, 12.3], "bonds_at_the_saddle": "Mo–Cl 2.99 Å", "log10_prefactor": 13.0}, {"step": "MoCl5* + Si* → MoCl4* + SiCl*", "note": "In DFT further bonds parted beyond its top.", "rev-vdW-DF2": [-0.99, 1.08, 1.6, 3.6, 5.0], "r²SCAN+rVV10": [-1.02, 1.15, 0.7, 2.9, 4.4], "optB88-vdW": [-1.07, 1.05, 1.8, 3.8, 5.2], "RPBE": [-1.18, 1.04, 1.9, 3.9, 5.2], "bonds_at_the_saddle": "Mo–Cl 4.17 Å, Cl–Si 2.17 Å", "log10_prefactor": 13.0}, {"step": "MoCl5* → MoCl5(g)", "rev-vdW-DF2": [3.91, 3.91, -21.5, -14.5, -9.5], "r²SCAN+rVV10": [4.12, 4.12, -23.8, -16.3, -11.1], "optB88-vdW": [3.77, 3.77, -20.0, -13.2, -8.4], "RPBE": [1.95, 1.95, -0.6, 2.8, 5.2], "log10_prefactor": 19.9}], "SiHCl3*": [{"step": "SiHCl3* → SiHCl3(g)", "rev-vdW-DF2": [0.38, 0.38, 12.2, 12.8, 13.1], "r²SCAN+rVV10": [0.41, 0.41, 12.0, 12.6, 12.9], "optB88-vdW": [0.47, 0.47, 11.3, 12.0, 12.5], "RPBE": [-0.36, 0.0, 13.0, 13.1, 13.1], "log10_prefactor": 16.1}, {"step": "SiHCl3* → SiCl3* + H*", "values": "as above"}, {"step": "SiHCl3* → SiHCl2* + Cl*", "rev-vdW-DF2": [-2.0, 0.32, 8.6, 9.2, 9.6], "r²SCAN+rVV10": [-2.05, 0.39, 7.9, 8.6, 9.1], "optB88-vdW": [-1.91, 0.4, 7.8, 8.5, 9.0], "RPBE": [-1.6, 0.69, 4.7, 5.9, 6.8], "bonds_at_the_saddle": "Si–Cl 2.28 Å", "log10_prefactor": 12.0}], "H2*": [{"step": "H2* → H2(g)", "rev-vdW-DF2": [0.06, 0.06, 11.4, 11.4, 11.3], "r²SCAN+rVV10": [0.05, 0.05, 11.5, 11.4, 11.4], "optB88-vdW": [0.07, 0.07, 11.3, 11.2, 11.2], "RPBE": [-0.01, 0.0, 12.2, 12.0, 11.8], "log10_prefactor": 11.9}, {"step": "H2* → 2 H*", "note": "Its top is the highest of several saddles.", "rev-vdW-DF2": [-1.01, 0.17, 9.3, 9.6, 9.8], "r²SCAN+rVV10": [-1.17, 0.12, 9.8, 10.1, 10.2], "optB88-vdW": [-0.96, 0.18, 9.2, 9.5, 9.8], "RPBE": [-0.86, 0.25, 8.5, 8.9, 9.2], "bonds_at_the_saddle": "H–H 0.76 Å", "log10_prefactor": 11.1}, {"step": "H2* + Cl* → HCl* + H*", "rev-vdW-DF2": [0.9, 1.37, -4.2, -1.9, -0.2], "r²SCAN+rVV10": [0.88, 1.34, -4.0, -1.7, 0.0], "optB88-vdW": [0.95, 1.45, -5.1, -2.6, -0.8], "RPBE": [0.73, 1.43, -4.9, -2.4, -0.6], "bonds_at_the_saddle": "H–H 1.12 Å, H–Cl 1.49 Å", "log10_prefactor": 10.2}]}, "the_precursor_alone": {"about": "One dose and purge of the precursor on the clean face at 400 °C, in rev-vdW-DF2's simulation.", "gases_given_off_less_taken_up_per_nm2": {"MoCl4(g)": 2600, "MoCl5(g)": -2600, "Cl2(g)": 1300, "SiCl4(g)": 5.6, "Cl(g)": 0.021}, "left_on_each_nm2": {"Cl*": 7.2}, "doubt": "For its gases to leave at 400 °C, the model's crowding has to weaken their binding: Cl2's by at least 2.6 eV. On a real face they may stay, or react in another way.", "one_of_its_routes": "MoCl5(g) → MoCl4(g) + 1/2 Cl2(g)", "steps": [{"step": "MoCl5(g) → MoCl5*", "values": "as above"}, {"step": "MoCl5* → MoCl4* + Cl*, with no saddle by assumption", "values": "as above"}, {"step": "MoCl4* → MoCl4(g)", "rev-vdW-DF2": [3.63, 3.63, -19.1, -12.5, -7.9], "r²SCAN+rVV10": [3.53, 3.53, -18.0, -11.6, -7.2], "optB88-vdW": [3.48, 3.48, -17.5, -11.2, -6.8], "RPBE": [1.77, 1.77, 0.8, 3.9, 6.0], "log10_prefactor": 19.4}, {"step": "2 Cl* → Cl2(g)", "times": "1/2", "note": "No minimum was found for Cl2*, whose pieces stand for it.", "rev-vdW-DF2": [4.95, 4.95, -36.1, -27.0, -20.7], "r²SCAN+rVV10": [5.28, 5.28, -39.6, -30.0, -23.2], "optB88-vdW": [5.01, 5.01, -36.7, -27.6, -21.2], "RPBE": [4.1, 4.1, -27.1, -19.6, -14.4], "log10_prefactor": 16.5}]}, "by_thermodynamics": {"about": "Each reactant's most favourable overall reaction by itself or with the film, whatever its rate, among the calculated solids and this network's gases, by rev-vdW-DF2's free energy at 300 °C.", "MoCl5": {"reaction": "19/16 Mo5Si3(s) + MoCl5(g) → 37/16 Mo3Si(s) + 5/4 SiCl4(g)", "electronic energy, and free energy at 200, 300 and 400 °C with each gas at 1 bar, in eV": {"rev-vdW-DF2": [-2.27, -2.26, -2.26, -2.26], "r²SCAN+rVV10": [-2.4, -2.4, -2.39, -2.39], "optB88-vdW": [-2.25, -2.24, -2.24, -2.23], "RPBE": [-2.17, -2.16, -2.16, -2.16]}, "agreement": "The functionals agree on the sign at 300 °C, where they differ by up to 0.23 eV, or 10% of its mean size."}, "SiHCl3": {"reaction": "0.03571 Mo5Si3(s) + SiHCl3(g) → 0.1786 MoSi2(s) + 3/4 SiCl4(g) + 1/2 H2(g)", "electronic energy, and free energy at 200, 300 and 400 °C with each gas at 1 bar, in eV": {"rev-vdW-DF2": [-0.14, -0.2, -0.21, -0.22], "r²SCAN+rVV10": [-0.15, -0.21, -0.22, -0.23], "optB88-vdW": [-0.09, -0.15, -0.16, -0.17], "RPBE": [-0.06, -0.12, -0.13, -0.14]}, "agreement": "The functionals agree on the sign at 300 °C, where they differ by up to 0.09 eV, or 50% of its mean size."}, "H2": "none"}, "decomposition_in_the_gas": {"method": "Single points in Gaussian bases in our DFT code, on PBE0-D3(BJ) structures, for the single steps that a search with the learned potential OrbMol-v2 found likeliest. Saddles have transition-state theory's rates, and bonds that break without one a ceiling, from rejoining at every collision. The rates are for 10 Pa of the vapour in 100 Pa of N2, and are forward ones alone, so less is lost where the products rejoin. Surfaces, chains and routes of several steps aren't counted, and can be far faster. Against 5 measured rates of silanes' and aluminium alkyls' eliminations at high pressure, the rates were off by a mean factor of 18.1 in ωB97M-V, 19.8 in PBE0-D3(BJ) and 86.0 in r²SCAN-D4. As free-energy barriers, in ωB97M-V, 8 differences between them of over 0.2 eV (0.68 on average) were 29% off, and 100% had the right sign. So ωB97M-V missed our pass mark (tenfold, with differences under 50% off and 85% right in sign). No transition metal's rate was checked, nor the slowing at low pressure. These rates aren't in the simulation.", "MoCl5": {"fastest_at_400_°C": "MoCl5 → MoCl4 + Cl", "log10 of a ceiling on the calculated channels' forward rate per second at 200, 300 and 400 °C": {"ωB97M-V": [-2.2, 0.4, 2.0], "PBE0-D3(BJ)": [-3.7, -0.8, 1.1], "r²SCAN-D4": [-5.9, -2.4, -0.1], "ωB97M(2)": [-4.0, -1.0, 0.9], "CCSD(T)": [-3.0, -0.3, 1.5]}}, "SiHCl3": {"fastest_at_400_°C": "SiHCl3 → SiCl2 + HCl", "log10 of the calculated channels' forward rate per second at 200, 300 and 400 °C": {"ωB97M-V": [-18.0, -12.5, -8.6], "PBE0-D3(BJ)": [-16.2, -11.0, -7.4], "r²SCAN-D4": [-15.6, -10.5, -7.0], "ωB97M(2)": [-18.8, -13.1, -9.2], "CCSD(T)": [-18.4, -12.8, -8.9]}}, "H2": {"fastest_at_400_°C": "H2 → 2 H", "log10 of a ceiling on the calculated channels' forward rate per second at 200, 300 and 400 °C": {"ωB97M-V": [-39.8, -31.6, -25.8], "PBE0-D3(BJ)": [-38.0, -30.1, -24.5], "r²SCAN-D4": [-39.4, -31.3, -25.6], "ωB97M(2)": [-39.8, -31.6, -25.8], "CCSD(T)": [-40.2, -31.9, -26.1]}}}}, "simulated_growth": {"about": "Simulated every 25 °C. Growth is the metal's atoms a nm² in the last cycle, and counts from 0.15. It's unlimited, as in chemical vapour deposition, if it's over 30 or if a dose of the precursor by itself still deposits over a quarter as much after 200 to 1,900 s of it, on the shared steps, which lack any traps or routes that this cycle's add. That deposit may then still be changing, by tenfold or more. What one reactant deposits otherwise is named at about that share, and etching is a net loss of the metal. Such rates assume an endless supply of gas. Self-limited growth needn't be saturated, since the cycle may clear the residues that stop a reactant by itself. A window is where growth is self-limited, the metal's share of the deposit is within 9 at.% of the film's, the precursor doesn't go on depositing with its residues, and no foreign solid is named. One is named only if it's favoured at the end of every dose (in unlimited growth, of the precursor's), among the elements and the incomplete set of compounds, nearly all binary, that were calculated. The face also has to hold over one atom a nm² of each of its foreign elements, even if only in whole ligands, so a solid may be favoured within a window too. Of several, the one that gains most for each of its atoms is named, though another may be more stable. All four functionals put every checked deposition from a halide, a carbonyl or RuO4 too far uphill, by about half of its enthalpy's mean size, so a lack of growth, or etching, may be false even where they agree.", "doubt": "Up to 400 °C the film is etched as MoCl4 in only some functionals (400 °C in RPBE), so that may be their error. Near or below the simulated amounts of Cl*, DFT's layers rebuild the face or react, so their saturation is unsure, and a real face may go on reacting.", "rev-vdW-DF2": {"outcomes": {"50 to 200 °C": "no growth of Mo5Si3, with solid MoCl2 favoured", "225 to 475 °C": "no growth of Mo5Si3", "500 to 550 °C": "etching", "575 to 650 °C": "etching; a dose converts or removes nearly all of the main solid within reach, so the amounts may depend on that assumed depth"}, "°C": [100, 150, 200, 250, 300, 350, 400], "Mo in a cycle": [0, 0, 0, 0, 0, 0, 0], "Si in a cycle": [0, 0, 0, -0.0053, 0, 0, 0], "Mo from the precursor alone": [0, 0, 0, 0, 0, 0, 0], "still_changing_in_the_last_cycle": "250 °C", "where_the_film_loses_almost_only_Si,_which_can't_last": "225 °C", "at_400_°C_where_the_cycles_give_no_growth": {"left_on_each_nm2": {"Cl*": 2.4}}}, "r²SCAN+rVV10": {"outcomes": {"50 to 75 °C": "no growth of Mo5Si3, with solid MoCl3 favoured", "100 to 225 °C": "no growth of Mo5Si3, with solid MoCl2 favoured", "250 to 400 °C": "no growth of Mo5Si3", "425 to 475 °C": "no growth of Mo5Si3; a dose converts or removes nearly all of the main solid within reach, so the amounts may depend on that assumed depth", "500 to 650 °C": "etching; a dose converts or removes nearly all of the main solid within reach, so the amounts may depend on that assumed depth"}, "°C": [100, 150, 200, 250, 300, 350, 400], "Mo in a cycle": [0, 0, 0, 0, 0, 0, 0], "Si in a cycle": [0, 0, 0, 0, 0, 0, 0], "Mo from the precursor alone": [0, 0, 0, 0, 0, 0, 0], "where_the_film_loses_almost_only_Si,_which_can't_last": "125 °C", "at_400_°C_where_the_cycles_give_no_growth": {"left_on_each_nm2": {"Cl*": 3.0}}}, "optB88-vdW": {"outcomes": {"50 to 225 °C": "no growth of Mo5Si3, with solid MoCl2 favoured", "250 to 475 °C": "no growth of Mo5Si3", "500 to 550 °C": "etching", "575 to 650 °C": "etching; a dose converts or removes nearly all of the main solid within reach, so the amounts may depend on that assumed depth"}, "°C": [100, 150, 200, 250, 300, 350, 400], "Mo in a cycle": [0, 0, 0, 0, 0, 0, 0], "Si in a cycle": [-0.011, 0, 0, 0, 0, 0, 0], "Mo from the precursor alone": [0, 0, 0, 0, 0, 0, 0], "still_changing_in_the_last_cycle": "200 °C", "where_the_film_loses_almost_only_Si,_which_can't_last": "100 and 175 °C", "at_400_°C_where_the_cycles_give_no_growth": {"left_on_each_nm2": {"Cl*": 2.6}}}, "RPBE": {"outcomes": {"50 to 175 °C": "no growth of Mo5Si3, with solid MoCl2 favoured", "200 to 375 °C": "no growth of Mo5Si3", "400 to 500 °C": "etching", "525 to 650 °C": "etching; a dose converts or removes nearly all of the main solid within reach, so the amounts may depend on that assumed depth"}, "°C": [100, 150, 200, 250, 300, 350, 400], "Mo in a cycle": [0, 0, 0, 0, 0, -0.011, -0.29], "Si in a cycle": [-0.0065, 0, 0, -0.023, 0, -0.0067, -0.17], "Mo from the precursor alone": [0, 0, 0, 0, 0, 0, -0.065], "still_changing_in_the_last_cycle": "100 and 275 °C", "where_the_film_loses_almost_only_Si,_which_can't_last": "75 and 225 to 250 °C", "at_375_°C_where_the_cycles_give_no_growth": {"left_on_each_nm2": {"Cl*": 2.0}}}, "rev-vdW-DF2, if every adsorbate crowds every other": {"50 to 325 °C": "no growth of Mo5Si3, with solid MoCl2 favoured", "350 to 475 °C": "no growth of Mo5Si3", "500 to 625 °C": "etching", "650 °C": "etching; a dose converts or removes nearly all of the main solid within reach, so the amounts may depend on that assumed depth"}, "rev-vdW-DF2, if a metal atom can join or leave the film with one halogen, as at a kink": {"50 to 175 °C": "no growth of Mo5Si3, with solid MoCl2 favoured", "200 °C": "etching, with solid MoCl2 favoured", "225 to 275 °C": "etching", "300 to 650 °C": "etching; a dose converts or removes nearly all of the main solid within reach, so the amounts may depend on that assumed depth"}}, "one_simulated_cycle": {"about": "Cycle 20 of rev-vdW-DF2's simulation at 400 °C, on each nm². Only the largest amounts are given.", "doses": [{"dose": "MoCl5", "gases_given_off_less_taken_up": {"MoCl4(g)": 2500, "MoCl5(g)": -2500, "Cl2(g)": 1300, "SiCl4(g)": 1.2, "Cl(g)": 0.021}, "left_after_its_purge": {"Cl*": 7.2}, "change_in_solids": {"Mo(s)": 3.7, "Mo3Si(s)": -1.2}}, {"dose": "SiHCl3", "gases_given_off_less_taken_up": {"SiHCl3(g)": -270, "SiCl2(g)": 140, "SiCl4(g)": 130, "H2(g)": 130, "HCl(g)": 9.7}, "left_after_its_purge": {"Cl*": 6.1, "SiCl2*": 0.63, "SiCl3*": 0.17}, "change_in_solids": {"Mo(s)": -2.1, "Mo3Si(s)": 0.68}}, {"dose": "H2", "gases_given_off_less_taken_up": {"HCl(g)": 4.8, "H2(g)": -2.5, "SiHCl3(g)": 0.24}, "left_after_its_purge": {"Cl*": 2.4}, "change_in_solids": {"Mo(s)": -1.7, "Mo3Si(s)": 0.56}}]}, "simulated_window_up_to_400_°C": {"rev-vdW-DF2": "none", "r²SCAN+rVV10": "none", "optB88-vdW": "none", "RPBE": "none", "agreement": "No functional has one.", "rev-vdW-DF2, if every adsorbate crowds every other": "none", "rev-vdW-DF2, if a metal atom can join or leave the film with one halogen, as at a kink": "none"}}